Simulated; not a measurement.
{"series": "Si on the Al site of amorphous Al₂O₃ in a stack of amorphous Al₂O₃ on amorphous In₃GaZn₂O₈, by its depth at interface 2, amorphous In₃GaZn₂O₈ over amorphous Al₂O₃", "what_changes": "its depth, and with it the local bonds and strain, and the potential of any built-in field, which in a glass is an accident of this small cell", "about": "These values are gathered from the members' own records, and the series may have further members that aren't given here. A pair of members is compared in the methods that have both. The methods disagree on it if two put it in opposite orders, each by more than any stated margin, and it's otherwise too close to tell if one is within that margin. Signs are counted likewise. A percentage is null where the mean size is within the margin. Agreement between methods doesn't show that they're right.", "quantities": [{"quantity": "the formation energy of charge +1, in eV, with atoms exchanged with their elements and the Fermi level at the valence edge of amorphous In₃GaZn₂O₈", "methods_and_checks": ["Plane-wave PAW DFT, with waves that fade out about a cutoff of 510 eV and end at 561, the one k-point (¼, ¼, ¼) and 0.01 eV of Gaussian smearing. The meta-GGA r²SCAN and the screened hybrid HSE06 each relaxed all the atoms, at a fixed lattice. Each cell is a periodic stack of 200 to 350 atoms or so, and a charge's images are corrected for in a model of layered dielectrics. Each charge has the lowest form that a search found near that site with the charge kept at the defect. Where a level lies outside the stack's gap, one of its charges is only metastable, and may lie several eV over a form that gives its carrier to the bands. A layer's band edges are calculated apart, in the same functional on a k-mesh, and lined up by the potential at its inner atoms. They are the bulk material's, and lack a thin layer's confinement, though a monolayer's are those of the lone sheet. A crystal's have r²SCAN's shift from spin–orbit coupling, which nothing else has, and a glass's lie in the tails of its bands. Against 10 measured levels of dangling bonds at Si and SiC under SiO₂, HSE06 was 0.58 eV off on average (28% of the gap). That failed our check, as it did no better between like cases than predicting no change. On Si its +1/0 levels were on average 0.31 eV too low (28%), and its 0/−1 levels 0.13 eV too high (12%). On SiC those of a C adatom over a second-layer C, which may not be the measured centre, were 2.01 eV too high (62%). Against 46 measured levels of main-group defects in bulk crystals, placed in the middle of such stacks' channels, HSE06 gave a value for 43, and was 0.13 eV off on average (7% of the gap). That missed our marks, but beat predicting no change between like cases. Against 24 measured levels of transition metals placed likewise, HSE06 was 0.18 eV off on average (13% of the gap). That passed our check. Against 9 measured levels in insulators, which are less surely assigned, HSE06 gave a value for 7, and was 0.54 eV off on average (8% of the insulator's calculated gap), mostly too low. That missed our marks, but beat predicting no change between like cases. Against 36 measured valence offsets at insulators, HSE06 was 0.73 eV off on average (36% of their size), mostly too low. That missed our marks, but beat predicting no change between like cases. HSE06's isotropic hyperfine couplings were a median of 22% from 9 measured ones. That missed our marks, but beat predicting no change between like cases."], "members": [{"member": "4.8 Å into the amorphous Al₂O₃ from interface 2, amorphous In₃GaZn₂O₈ over amorphous Al₂O₃ (at Al151, which was bonded to five O)", "note": "In charge +1 the atoms ended in different forms in HSE06 and r²SCAN, so part of their difference is one of structure.", "HSE06": -1.62, "HISS": -2.1}, {"member": "2.4 Å into the amorphous Al₂O₃ from interface 2, amorphous In₃GaZn₂O₈ over amorphous Al₂O₃ (at Al173, which was bonded to four O)", "HSE06": -1.89, "HISS": -2.33, "r²SCAN": -0.92}, {"member": "1.2 Å into the amorphous Al₂O₃ from interface 2, amorphous In₃GaZn₂O₈ over amorphous Al₂O₃ (at Al170, which was bonded to four O)", "HSE06": -2.04, "HISS": -2.55, "r²SCAN": -1.06}, {"member": "0.6 Å into the amorphous Al₂O₃ from interface 2, amorphous In₃GaZn₂O₈ over amorphous Al₂O₃ (at Al148, which was bonded to five O)", "HSE06": -1.21, "HISS": -1.68, "r²SCAN": -0.23}]}]}